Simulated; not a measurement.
{"formula": "Y5PtAu4", "space_group": "P4/mmm", "property": "electric field gradients and quadrupole couplings", "method": {"name": "r²SCAN", "program": "dft", "known_error": "These runs use's own PAW data, which differ from the ground state's."}, "notes": ["The gradients are for atoms at rest. Vzz is the tensor's principal value of largest size. A coupling is the size of eQVzz/h, for the isotope's tabulated quadrupole moment Q (Stone, IAEA, INDC(NDS)-0833, 2021). A site's number counts its element's sites in the structure's order.", "Spin–orbit coupling is left out, which can move the gradients at and beside Pt and Au. In our tests it moved some heavy elements' by next to nothing, and Bi's in Bi₂Se₃ by over half.", "We haven't compared a gradient at Pt with measurement, so the known error doesn't cover it."], "caution": "Some of these results are doubtful; see the notes after them.", "values": {"sites": {"Y1": {"Vzz_1e21_V_per_m2": null}, "Y2": {"Vzz_1e21_V_per_m2": -0.66, "asymmetry": 0.0}, "Y3": {"Vzz_1e21_V_per_m2": 0.38, "asymmetry": 0.0}, "Pt": {"Vzz_1e21_V_per_m2": -1.46, "asymmetry": 0.0}, "Au1": {"Vzz_1e21_V_per_m2": -1.21, "asymmetry": 0.0, "Vzz_axis": "along c", "isotope": "197Au", "quadrupole_coupling_size_MHz": 16.0, "highest_NQR_line_MHz": 8.02}, "Au2": {"Vzz_1e21_V_per_m2": 0.62, "asymmetry": 0.0, "Vzz_axis": "along c", "isotope": "197Au", "quadrupole_coupling_size_MHz": 8.21, "highest_NQR_line_MHz": 4.1}}}, "structure": {"cell": {"a": 3.552, "c": 17.957}, "sites": [["Y", "1a", 0, 0, 0], ["Y", "2g", 0, 0, 0.2023], ["Y", "2g", 0, 0, 0.4055], ["Pt", "1d", 0.5, 0.5, 0.5], ["Au", "2h", 0.5, 0.5, 0.1007], ["Au", "2h", 0.5, 0.5, 0.3024]], "relaxed_in": "r²SCAN", "starting_structure": "a calculated one from the Alexandria database"}, "ground_state": {"method": "r²SCAN", "program": "dft", "energy_above_hull_meV_per_atom": 52, "magnetic_order": "none"}, "notes_on_the_results": {"notes": ["In 10²¹ V/m², Vzz comes out as −0.13 (asymmetry 0.00) at Y1. That isn't given as a value, since it changes much with the k-points.", "At Au1, a coarser mesh of k-points changes the gradient by 8%.", "At Au2, a coarser mesh of k-points changes the gradient by 11%.", "By Löwdin's projections in the DFT code, Au1's d orbitals hold 9.60 electrons, and dxy + dx²−y² − (dxz + dyz)/2 − dz² is 0.00, with z along the axis of Vzz; Au2's d orbitals hold 9.60 electrons, and dxy + dx²−y² − (dxz + dyz)/2 − dz² is 0.00, with z along the axis of Vzz. These counts move charge from anions to cations, so they compare only between sites with like neighbours, and to about 0.03 electron. A positive imbalance makes Vzz more positive, but uneven p orbitals, which aren't counted, often outweigh it.", "The gradient at Pt is what is left of large parts that cancel.", "The gradient at Au1 and Au2 is less sure than the known error says. Those of linear gold(I) were 11 to 38% too small, and those of square-planar gold(III) up to 1.9 mm/s off, most of all where the measured one is near zero.", "At Y2, Y3 and Pt, a coarser mesh of k-points may change the gradient by up to a quarter, or by 0.04 × 10²¹ V/m² where it is small."]}, "run_times": {"this_property": ["r²SCAN single point with electric field gradients (10 atoms, 1,734 k-points): 90 s on 4 vCPUs (Intel Xeon).", "r²SCAN single point with electric field gradients on a coarser k-mesh as a check (10 atoms, 900 k-points): 35 s on 4 vCPUs (Intel Xeon).", "r²SCAN single point (10 atoms, 392 k-points): 49 s on 4 vCPUs (Intel Xeon).", "Together these used 12 vCPU-minutes."]}}